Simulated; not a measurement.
{"formula": "Ag5CuSe4", "space_group": "Immm", "property": "optical response and colour of a metal", "method": {"name": "r²SCAN", "program": "dft", "known_error": "In our tests on 21 metals, its reflectance near 633 nm missed the measured one by 4 percentage points in the median, but by 19 to 28 in copper, TiN and AuAl₂, and in an earlier test by 38 in VN."}, "notes": ["The spectrum is that of independent particles, without local fields or spin–orbit coupling. The free electrons' damping isn't calculated, but taken as 0.1 eV. The transitions between bands are smeared by 0.1 eV, and their lifetimes, which would smooth peaks and dips, are left out.", "A reflectance is a flat surface's at normal incidence, and the colour is that of its mirror reflection in daylight. They and ε are means over polarisations. The film is free-standing and has that mean ε, and the sunlight is AM1.5G. The sphere is far smaller than the wavelength, and a value for a range is a mean over photon energy. The dip is the lowest clear local minimum from 390 to 750 nm, and its place is only rough.", "r²SCAN puts the filled d bands of Ag too high, so any transitions from them begin too low, in a true metal by some tenths of an eV.", "The lowest plasmon is taken as the first energy at which ε₁ rises through zero with an ε₂ under 2, or under 5 if that zero is sharp. The strongest peak of energy loss can lie far higher."], "values": {"unscreened_plasma_energy_of_free_electrons_eV": 3.79, "least_unscreened_plasma_energy_over_polarisations_eV": 2.53, "polarisation_of_plasmon_and_onset": "along a", "lowest_plasmon_eV": 1.76, "interband_onset_eV": null, "width_of_clear_window_above_plasmon_eV": 0.0, "reflectance_percent": {"450 nm": 31, "550 nm": 27, "633 nm": 22, "650 nm": 21}, "permittivity_at_633_nm": {"ε1": 5.9, "ε2": 3.5}, "dip_in_reflectance": {"wavelength_nm": 680, "reflectance_percent": 20}, "interband_ε2": {"0.5 eV": 12, "0.75 eV": 9.3, "1 eV": 8.8, "1.25 eV": 5.4, "1.5 eV": 2.6, "2 eV": 3.5, "3 eV": 10, "5 eV": 7.2}, "colour_CIELAB": {"L*": 58, "a*": -3, "b*": -8, "C*": 8}, "sunlight_absorbed_by_an_opaque_piece_percent": 59, "daylight_through_a_10_nm_film_percent": 58, "width_of_hyperbolic_range_eV": 0.48, "absorption_of_a_small_sphere_in_water_um2_per_um3": {"400 to 700 nm": 11, "700 to 1350 nm": 16}, "mean_interband_ε2_from_800_to_2500_nm": 7.3}, "structure": {"cell": {"a": 3.714, "b": 7.25, "c": 15.307}, "sites": [["Ag", "2a", 0, 0, 0], ["Ag", "8l", 0, 0.2982, 0.33], ["Cu", "2d", 0.5, 0, 0.5], ["Se", "4h", 0, 0.2284, 0.5], ["Se", "4j", 0.5, 0, 0.3093]], "relaxed_in": "r²SCAN", "starting_structure": "a calculated one from the Alexandria database"}, "ground_state": {"method": "r²SCAN", "program": "dft", "energy_above_hull_meV_per_atom": 83, "magnetic_order": "none"}, "notes_on_the_results": {"notes": ["The free electrons' plasma energy is 3.79 eV (4.5 along a, 4.0 along b and 2.5 along c). The plasmon is given for light polarised along a, where the crystal conducts best. With the transitions between bands, the lowest plasmon lies at 1.76 eV, where that polarisation's ε₁ rises through zero and ε₂, with the free electrons' part, is 1.9. By axis, the lowest plasmons are: 1.76 eV along a, 1.62 eV along b and none under 8 eV (a zero at 0.99 eV is too damped) along c.", "Up to 8 eV, the mean ε₂ of the transitions between bands has a local peak of 11 at 3.2 eV. For light polarised along a, the ε₂ of the transitions between bands is already over 1 at 0.3 eV, the lowest energy that is looked at, so no onset is given. It is over 1 at the plasmon, so no clear window, in which it would stay under 1, opens there.", "At 633 nm, by axis, ε is 2.2 + 2.8i along a, 4.9 + 3.8i along b and 11 + 4.0i along c. Depending on the polarisation, it reflects 15% along a, 21% along b and 30% along c, a contrast of 15 points.", "Between 0.5 and 5 eV, a small sphere of it in water absorbs with its most prominent peak at 1.58 eV, where its cross-section for each volume is 37 μm² per μm³ and ε is −3.5 + 2.2i for the polarisation that absorbs most. By 5 eV that cross-section has risen further, to 51. The sphere's plasmon needs ε₁ near −3.5 and a small ε₂.", "From 1.17 eV to 1.65 eV the crystal is hyperbolic: ε₁ is negative for one polarisation and positive for another, and in both larger in size than ε₂. The loss matters least at 1.36 eV, where ε is −8.4 + 4.1i along a, −6.8 + 5.7i along b and 6.4 + 2.2i along c. Its lower end is set by the positive ε₁, and just beyond it ε is 2.8 + 3.1i along c. Its upper end is set by the negative ε₁, and just beyond it ε is −1.8 + 1.9i along a."]}, "run_times": {"this_property": ["r²SCAN single point with independent-particle optics (10 atoms, 288 k-points, 144-point k-mesh for the optics, 150 bands, k·p interpolation between the k-points): 79 s on 4 vCPUs (AMD EPYC)."]}}